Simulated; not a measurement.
{"formula": "Mg3Pd", "space_group": "Pmmn", "property": "orbital make-up of the electronic states", "method": {"name": "r²SCAN, with Löwdin's projections of the states", "program": "our DFT code", "known_error": "In our tests on 61 crystals, our DFT code and VASP agreed within 0.05 eV on a centre and 1 point on a share nine times in ten, but another choice of orbitals often changes a share by 10 to 60% of itself, and typically moves a centre by 0.1 eV, or by 0.3 for an early metal's d and 0.7 for a metal's p."}, "notes": ["Our DFT code projects the states on free atoms' orbitals, made orthogonal by Löwdin's method, and our own script averages over energy, so counts and shares are approximate.", "A shell's centre is the mean energy of the middle 80% of its filled states, over all its element's atoms, and its marks are the means around their 10% and 90% points. Its count includes its share of the bonds, so a formally empty shell has one too.", "Energies are from the Fermi level, and states are counted down to −12 eV. A shell may have gaps between its marks, so its centre is a mean and needn't be a level. Weight in a distant band can pull a mark far out, and the centre too.", "Densities of states are of both spins, and are converged to about 5%, except beside narrow peaks and in dips. Those at the Fermi level are averaged over about 0.1 eV, so beside a steep edge they take in its tail."], "caution": "Some of these results are doubtful; see the notes after them.", "structure": {"origin_choice": 2, "cell": {"a": 4.745, "b": 5.851, "c": 5.239}, "sites": [["Mg", "2a", 0.25, 0.25, 0.1299], ["Mg", "4e", 0.25, 0.5013, 0.6638], ["Pd", "2b", 0.25, 0.75, 0.1761]], "relaxed_in": "r²SCAN", "starting_structure": "a calculated one from the Open Quantum Materials Database"}, "values": {"filled_shells": {"Pd 4d": {"electrons_per_atom": 9.7, "centre_eV": -3.17, "lower_mark_eV": -4.0, "upper_mark_eV": -2.4}}, "states_at_the_fermi_level_per_eV_per_atom": 0.38, "mean_states_per_eV_per_atom_in_ranges_from_the_fermi_level": {"−1.5 to 0 eV": 0.36, "−0.3 to 0 eV": 0.38, "0 to 0.3 eV": 0.36, "0 to 1.5 eV": 0.29}, "shares_at_the_fermi_level_percent": {"Pd 4d": 10, "the rest": 90}, "states_at_the_fermi_level_per_eV_per_atom_of_its_element": {"Pd 4d": 0.15}}, "ground_state": {"method": "r²SCAN", "program": "our DFT code", "energy_above_hull_meV_per_atom": 46, "magnetic_order": "none"}, "notes_on_the_results": {"notes": ["Within 1.5 eV of the Fermi level the density of states, per eV and atom and averaged over about 0.1 eV, is highest (0.38) at −0.05 eV. Within 1.5 eV of the Fermi level it is lowest (0.18) at the upper end of that range.", "The rest of the states lies in shells that aren't named, such as most elements' outer s, or in no orbital, as between the atoms. At the Fermi level it is so large that the named shells are a poor description. Most metals' empty p shells aren't projected on, so their neighbours' counts and shares take in part of that weight.", "The remaining notes are on the crystal's structure and ground state.", "Another structure of this formula, a measured one (COD 8102899) in space group P6_3cm, lies 43 meV per atom below the crystal."]}, "run_times": {"this_property": ["Our DFT code, r²SCAN single point with density of states (8 atoms, 336 k-points, 2,002-point k-mesh for the density of states): 32 s on 16 vCPUs (Intel Xeon)."]}}